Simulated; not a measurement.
{"formula": "Pt2SnSb", "space_group": "Pmma", "property": "Bader charges", "method": {"name": "r²SCAN, with Bader's analysis of the density", "program": "our DFT code", "known_error": "In our tests on over 100 crystals, our DFT code's and VASP's mean charges of an element differed by 0.01 e in the median, and by about 0.3 e at most, in perchlorates, where our DFT code's match a calculation with all the electrons."}, "notes": ["Sites are numbered by element in the order of the structure's list, and are given only where an element's atoms differ by 0.05 e or more.", "A Bader charge is not an oxidation state: in a salt it's usually smaller, and in an alloy it also counts how the atoms share the space.", "Our own script averages the atoms' charges, and gives any maximum of the density on a bond between two like atoms of a non-metal or metalloid to those atoms.", "Electrons between the atoms, as in an electride, count as an atom's unless the density has a maximum there.", "The values leave out spin–orbit coupling."], "values": {"mean_charges_e": {"Pt": -0.81, "Sn": 0.91, "Sb": 0.71}, "charges_of_unlike_sites_e": {"Pt1": -0.77, "Pt2": -0.85}, "mean_basin_volumes_Å3": {"Pt": 21.6, "Sn": 18.6, "Sb": 20.4}}, "structure": {"cell": {"a": 5.496, "b": 4.154, "c": 7.201}, "sites": [["Pt", "2a", 0, 0, 0], ["Pt", "2d", 0, 0.5, 0.5], ["Sn", "2e", 0.25, 0, 0.3351], ["Sb", "2f", 0.25, 0.5, 0.831]], "relaxed_in": "r²SCAN", "starting_structure": "a calculated one from the Open Quantum Materials Database"}, "ground_state": {"method": "r²SCAN", "program": "our DFT code", "energy_above_hull_meV_per_atom": 11, "magnetic_order": "none"}, "notes_on_the_results": {"notes": ["The remaining notes are on the crystal's structure and ground state.", "The crystal lies 11 meV per atom above another structure of this formula, one from OQMD in space group P-6m2."]}, "run_times": {"this_property": ["Our DFT code, r²SCAN single point with Bader charges (8 atoms, 540 k-points): 31 s on 4 vCPUs (AMD EPYC)."]}}